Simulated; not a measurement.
{"formula": "Lu2S2BrCl", "space_group": "Pmm2", "property": "relaxed structure and formation energy", "method": {"name": "r²SCAN+rVV10", "program": "dft", "known_error": "On layered crystals in our tests, it missed measured formation enthalpies by 0.08 eV per atom and volumes by 1.9% on average. Its competing phases and elements may have used any of our builds. Put on one zero, their energies agreed within 0.13 meV per atom in nine of ten, but about one magnetic run in fifty ended in another state."}, "notes": ["The hull is built from a list of measured and predicted phases of these elements, in the same method. Most of those were relaxed by a learned potential and then loosely by DFT, which in a few left the potential's cell as it was.", "A label such as Lu1 counts that element's sites, in the structure's order.", "Our list of phases has no other structure of this formula, so none was compared.", "The gap in r²SCAN+rVV10 is typically 20 to 30% too narrow, by our tests."], "caution": "Some of these results are doubtful; see the notes after them.", "structure": {"cell": {"a": 3.894, "b": 5.257, "c": 7.699}, "sites": [["Lu", "1a", 0, 0, 0], ["Lu", "1d", 0.5, 0.5, 0.2841], ["S", "1b", 0, 0.5, 0.0463], ["S", "1c", 0.5, 0, 0.2403], ["Br", "1b", 0, 0.5, 0.5349], ["Cl", "1c", 0.5, 0, 0.7761]], "relaxed_in": "r²SCAN+rVV10", "before_relaxation": {"source": "a calculated one, made by putting other elements into a structure from the Materials Project or the Crystallography Open Database and relaxing it with the learned potential PET-OMat", "space_group": "Pmm2", "cell": {"a": 3.918, "b": 5.274, "c": 8.652}, "sites": [["Lu", "1a", 0, 0, 0], ["Lu", "1d", 0.5, 0.5, 0.2564], ["S", "1b", 0, 0.5, 0.0447], ["S", "1c", 0.5, 0, 0.2131], ["Br", "1b", 0, 0.5, 0.4815], ["Cl", "1c", 0.5, 0, 0.7994]]}}, "values": {"formation_energy_eV_per_atom": -2.351, "energy_above_hull_meV_per_atom": 1, "cohesive_energy_eV_per_atom": 5.37, "band_gap_eV": 3.14, "gap_is_direct": true, "least_direct_gap_eV": 3.14, "density_g_per_cm3": 5.58, "volume_Å3_per_atom": 26.26, "magnetic_order": "none", "dimensions_of_bonding": 2, "is_polar": true, "nearest_neighbours_Å": {"Lu–Cl": 2.6, "Lu–S": 2.65, "Lu–Br": 2.74}, "neighbours": {"Lu1": "2 Cl at 2.60 Å and 4 S (2 at 2.65 and 2 at 2.69 Å) [LuCl₂S₄ octahedron, angles 85 to 97°]", "Lu2": "4 S (2 at 2.65 and 2 at 2.67 Å) and 2 Br at 2.74 Å [LuS₄Br₂ octahedron, angles 85 to 95°]", "S1": "4 Lu (2 at 2.65 and 2 at 2.67 Å)", "S2": "4 Lu (2 at 2.65 and 2 at 2.69 Å)", "Br": "2 Lu at 2.74 Å (90° apart)", "Cl": "2 Lu at 2.60 Å (97° apart)"}, "shortest_distances_of_other_pairs_Å": {"Lu–Lu": 3.89}, "lowest_mixture_of_other_formulas": [{"formula": "LuSBr", "space_group": "Pmmn", "share_of_atoms": 0.5, "formation_energy_eV_per_atom": -2.229, "structure_is_from": "the Materials Project"}, {"formula": "LuSCl", "space_group": "Pmmn", "share_of_atoms": 0.5, "formation_energy_eV_per_atom": -2.473, "structure_is_from": "Alexandria"}], "energy_above_that_mixture_meV_per_atom": 1}, "notes_on_the_results": {"notes": ["DFT reaches this structure both by itself and after a learned potential has taken the relaxation's first steps. No distortion of lower symmetry was looked for, except any that an order of spins or orbitals brings, so the crystal may be unstable against one.", "The crystal's relaxation moved far from the starting structure.", "Through its 4 S and 2 Cl, Lu1 shares edges with 6 Lu, and corners with 2 Lu (Lu–S–Lu 165°). Through its 4 S and 2 Br, Lu2 shares edges with 6 Lu, and corners with 2 Lu (Lu–S–Lu 165°).", "The strongest bonds, judged by their lengths, form layers, and the shortest contact between those is Br–Cl at 3.76 Å.", "The formation energy is relative to hcp Lu (ferromagnetic in r²SCAN+rVV10, unlike the real metal; the moments lower that metal by about 25 meV per Lu atom), orthorhombic S₈, solid Br₂ and Cl₂ molecules.", "No moments survive from a start with parallel spins.", "The band gap is direct, at Γ."]}, "run_times": {"relaxation_and_ground_state": ["r²SCAN+rVV10 single point, 2 runs (6 atoms, 48 k-points, spin-polarised): 19 to 21 s each on 4 vCPUs (AMD EPYC).", "r²SCAN+rVV10 relaxation, 3 runs (6 atoms): from 13 s (36 k-points, 6 steps) to 15 s (48 k-points, 7 steps) on 4 vCPUs, summing to 42 s.", "r²SCAN+rVV10 relaxation (6 atoms, 240 k-points, 2 steps): 8 s on 16 vCPUs (AMD EPYC).", "r²SCAN+rVV10 single point with band energies, 2 runs (6 atoms, 60 k-points): 7 s (bands at 9 k-points) and 14 s (bands at 87 k-points) on 4 vCPUs (Intel Xeon).", "Together these used 9.0 vCPU-minutes."]}}